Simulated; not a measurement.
{"formula": "Mg5CdS6", "space_group": "C2/m", "property": "point defect", "of": {"defect": "Cd on S's site", "site": ["S", "4i", 0.244, 0, 0.7561]}, "method": {"name": "DD-RSH-CAM supercell at one k-point, with the atoms held where r²SCAN left them after a search in PBEsol, and corrected for its size", "program": "VASP 6.6.1, with our DFT code for the band gap and the permittivities, and pydefect 0.10.1 for the correction", "known_error": "This sort of defect wasn't checked systematically, but donors' levels deeper than 0.1 eV were 0.4 eV from measured ones on average, and anion vacancies' 0.2 eV."}, "notes": ["Each charge's spin was chosen at a k-point that splits degenerate levels, and in PBEsol unless another came close there, so a higher one may be the true one. Only the nearest neighbours are listed, so longer bonds may be left out.", "The remaining notes are on the crystal's structure and ground state.", "The gap in r²SCAN is typically 20 to 30% too narrow, by our tests."], "caution": "Some of these results are doubtful; see the notes after them.", "structure": {"cell": {"a": 6.436, "b": 11.143, "c": 6.434, "beta": 109.52}, "sites": [["Mg", "2a", 0, 0, 0], ["Mg", "4g", 0, 0.3349, 0], ["Mg", "4h", 0, 0.1674, 0.5], ["Cd", "2d", 0, 0.5, 0.5], ["S", "4i", 0.244, 0, 0.7561], ["S", "8j", 0.2448, 0.1704, 0.2466]], "relaxed_in": "r²SCAN", "starting_structure": "a calculated one from the Alexandria database"}, "values": {"host_band_gap_eV": 3.68, "stable_charges": [2, 1, 0, -1, -2], "further_charges_may_be_stable": true, "transition_levels": [{"charges": "+2/+1", "above_valence_band_eV": 2.78, "below_conduction_band_eV": 0.9}, {"charges": "+1/0", "above_valence_band_eV": 3.01, "below_conduction_band_eV": 0.68}, {"charges": "0/-1", "above_valence_band_eV": 3.29, "below_conduction_band_eV": 0.4}, {"charges": "-1/-2", "above_valence_band_eV": 3.6, "below_conduction_band_eV": 0.09}]}, "ground_state": {"method": "r²SCAN", "program": "our DFT code", "energy_above_hull_meV_per_atom": 26, "magnetic_order": "none"}, "notes_on_the_results": {"notes": ["Charges from +2 to −4 were calculated, in a supercell of 48 atoms whose images lie 9.8 Å apart. There, at one mean-value k-point, away from Γ, VASP relaxed 24 defect structures with PBEsol, and then, with r²SCAN, the best at each charge that the defect held. A relaxation stops, often at its first step in the second functional, once it is predicted to gain under 4 meV more in the first or 8 meV in the second, and that gain is counted. One that runs out of steps may have up to 50 meV left. The size correction (after Kumagai and Oba) uses a static permittivity of 16.6 to 16.9 by axis. Of two sites it is on the one that is lowest at a charge of −4, by 0.02 eV in PBEsol. Its other charges were started only there, and on another site its levels may differ.", "VASP then ran DD-RSH-CAM on six of the defect's structures and on the perfect cell, with the atoms held. Those are the states that were stable in r²SCAN or might become so, and the hybrid hasn't tested any other charge. The valence-band top is the perfect cell's highest level, moved by r²SCAN's step from its k-point to the true top, and the gap of 3.7 eV is DD-RSH-CAM's by our DFT code. DD-RSH-CAM's share of exact exchange falls from 100% at short range to 19% at long range, which is the inverse of the crystal's electronic permittivity, and is half way between at 0.4 Å.", "As the Fermi level rises through the gap, the defect's charge seems to go from +2 to +1, then 0, then −1, then −2. (+2/+1) lies 2.78 eV above the valence-band top and 0.90 eV below the conduction-band bottom. (+1/0) lies 3.01 eV above the valence-band top and 0.68 eV below the conduction-band bottom. (0/−1) lies 3.29 eV above the valence-band top and 0.40 eV below the conduction-band bottom. (−1/−2) lies 3.60 eV above the valence-band top and 0.09 eV below the conduction-band bottom.", "Counting from the valence-band top, the study from r²SCAN's energies, in HSE06's gap of 3.1 eV, has (+2/+1) at 2.09 eV; (+1/−1) unsettled at 3.01 eV. That puts (+2/+1) 0.97 eV below HSE06's conduction-band bottom. That study's energy at a charge of +1 isn't plain r²SCAN's, whose self-interaction tends to spread a carrier. The trapped electron's energy is taken from its orbital, as calculated in the same structure without that carrier. Not all of that study's levels are settled.", "At a charge of −2, with two unpaired electrons and 33% of the atoms' spin on one Cd, it has 1 Cd at 2.59 Å and 5 Mg at 2.63 to 2.73 Å, where S had 5 Mg at 2.56 to 2.63 Å and 1 Cd at 2.69 Å. At a charge of −1, with one unpaired electron, it has 1 Cd at 2.63 Å and 5 Mg at 2.68 to 2.82 Å, where S had 5 Mg at 2.56 to 2.63 Å and 1 Cd at 2.69 Å. At a charge of 0, with two unpaired electrons and 44% of the atoms' spin on two Cd, it has 1 Cd at 2.69 Å and 5 Mg at 2.74 to 2.84 Å, where S had 5 Mg at 2.56 to 2.63 Å and 1 Cd at 2.69 Å. At a charge of +1, with one unpaired electron and 49% of the atoms' spin on two Cd, it has 1 Cd at 2.73 Å and 5 Mg at 2.77 to 2.94 Å, where S had 5 Mg at 2.56 to 2.63 Å and 1 Cd at 2.69 Å. At a charge of +2, it has 5 Mg at 2.88 to 2.96 Å and 1 Cd at 2.88 Å, where S had 5 Mg at 2.56 to 2.63 Å and 1 Cd at 2.69 Å.", "With self-interaction taken out, the study in r²SCAN traps an electron 0.97 eV from the conduction-band bottom, at a charge of +1. Methods can differ by half an eV or more on such a carrier, even on one structure.", "That near the conduction-band bottom, and at so high a charge, (−1/−2) may not lie in the gap at all, given the error of the correction for the cell's size.", "The study in r²SCAN has these doubts, which the hybrid hasn't tested. A separate search, for the crystal's doping limits, found this defect lower, with a formation energy at the valence-band top of −0.65 eV at a charge of +4, −0.71 eV at +3, −0.72 eV at +2 and 7.47 eV at −1, though perhaps on another site. So a stable charge or a level may be missing or wrong here.", "The charge +1 is stable by only 0.11 eV, which is within this method's error, so it may not be stable at all."]}, "run_times": {"this_property": ["Our DFT code, r²SCAN DFPT permittivity and Born charges with their ground state (12 atoms, 80 k-points, further k-points of its own for the field's response): 27 s on 16 vCPUs (AMD EPYC).", "Our DFT code, RPA@r²SCAN dielectric matrix at one q-point with its ground state (12 atoms, 3 k-points, 907 empty bands, 150 eV screening cutoff): 17 s on 16 vCPUs (Intel Xeon).", "Our DFT code, DD-RSH-CAM single point (12 atoms, 36 k-points): 28 s on 16 vCPUs (AMD EPYC).", "Our DFT code, DD-RSH-CAM's screened stand-in single point with band energies (12 atoms, 36 k-points, bands at 3 k-points): 78 s on 16 vCPUs (AMD EPYC).", "Our DFT code, r²SCAN single point (12 atoms, 36 k-points): 10 s on 4 vCPUs (AMD EPYC).", "Our DFT code, HSE06 single point with band energies (12 atoms, 36 k-points, bands at 3 k-points): 44 s on 16 vCPUs (AMD EPYC).", "Our DFT code, r²SCAN single point with band energies (12 atoms, 100 k-points, bands at 4 k-points): 17 s on 4 vCPUs (AMD EPYC).", "Our DFT code, r²SCAN DFPT Γ-point phonons, permittivity and Born charges with their ground state (12 atoms, 80 k-points, further k-points of its own for the field's response): 46 s on 16 vCPUs (AMD EPYC).", "pydefect, finite-size charge corrections, 40 runs: 2 to 4 s each on 4 vCPUs (AMD EPYC), summing to 96 s.", "Its runs, timed or not, include those on the perfect crystal, and the semilocal search for the defect's structures."]}}